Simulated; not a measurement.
{"material": "ScNiGa₂ on c-BN(110)", "family": "contacts to nitride semiconductors", "design": {"semiconductor": "c-BN", "face": "(110)", "contact": "ScNiGa2"}, "name": "ScNiGa₂ on c-BN(110)", "semiconductor": "c-BN", "semiconductor_face": "(110)", "contact": "ScNiGa2", "contact_structure": "relaxed from COD 1522446", "contact_space_group": "Cmcm", "spin": "none, so any magnetic order is left out", "terminating_element": null, "segregated_element": null, "method": "Periodic cells of alternating semiconductor and contact, each with two interfaces and its own orientation of the contact, which takes the strain. The learned potential PET-MAD chose each cell's endings and arrangement. Our DFT code then relaxed all but the semiconductor's middle in r²SCAN (PAW, 480 eV). A barrier joins r²SCAN's Fermi level to the bulk's HSE06 band edges through the electrostatic potential in that middle, with spin–orbit coupling in the valence edge. It and the interface energy are means of the cell's two interfaces. The interface energy is against the bulk semiconductor and the strained contact, whose strain energy is the learned potential's, at the chemical potentials given, which are in the middle of any range that is left free, and against the pure element for any added atoms. That with no reservoir has each cell at the potentials that favour it least, of those that the two crystals allow. A relaxation has settled once its forces are under 0.12 eV/Å and the next step promises under 0.03 eV, or once they are under 0.35 eV/Å and two steps have gained under 0.03 eV.", "check_against_measurements": {"summary": "This method failed its comparison with measurements on such contacts. Against published electron barriers of 13 contacts on GaN and AlN, it was 1.16 eV off (root mean square), though studies of n-type and p-type layers differ by more than that among themselves. Within one study, the difference between two contacts was 1.00 eV off, which is worse than the 0.42 eV of predicting none. AlGaN₂, BN, most compounds and interface energies are unchecked. That comparison came before the search was made to favour stoichiometric faces, and a rerun of most of its cases was still worse than predicting none. The calculated gaps of GaN and AlN are 3.15 and 5.61 eV, against a measured 3.43 (Liu et al., MRS Proceedings) and 6.02 (Physical Review B 82, 075208, 2010). So these values are this method's, and aren't known to be a real contact's.", "properties": {}}, "notes": ["every interface is clean and at 0 K; the search lets the outer 3 to 4 Å of each crystal mix, which for a reactive metal can take up most or all of the contact, as that may be only 11 Å thick", "the search is short and can miss the lowest arrangement, and the barriers have no image lowering or band bending", "the k-mesh is shifted to leave out the zone's centre, so states at a band's very edge aren't sampled; a negative barrier means that the Fermi level lies in the band, and its size is rough", "VASP supplied the band edges' small steps from the k-mesh to the true extrema, and the spin–orbit shift", "in choosing the cells, any more or less N than a stoichiometric face has was priced at whichever end of the semiconductor's range of chemical potentials favours it least"], "electron_barrier_eV": 2.11, "hole_barrier_eV": 3.67, "hse06_band_gap_eV": 5.78, "interface_energy_J_per_m2": 3.1, "interface_energy_with_no_reservoir_J_per_m2": 3.84, "values_are": "means over the cells", "cells_without_a_result": 0, "barrier_standard_error_eV": 0.19, "barrier_standard_error_is": "from the 0.27 eV by which such a contact's cells usually scatter", "chemical_potentials_against_the_elements_eV": {"B": -1.32, "N": -1.32, "Sc": -0.93, "Ni": -0.93, "Ga": -0.46}, "cells": [{"contact_face": "(001)", "contact_strains_percent": [0.6, -3.8], "area_angstrom2": 55.4, "formula": "B84Ga24N84Ni13Sc15", "electron_barrier_eV": 2.27, "hole_barrier_eV": 3.51, "interface_energy_J_per_m2": 3.11, "k_mesh": [6, 4, 1], "largest_force_eV_per_angstrom": 0.314, "relaxation_settled": true, "thickest_mixed_layer_angstrom": 0.0, "contact_atoms": 52, "contact_atoms_over_3.6_angstrom_from_the_semiconductors": 36, "structure_from_the_learned_potential": {"lattice_angstrom": [[5.11, 0.0, 0.0], [0.0, 10.84, 0.0], [0.426, -5.404, 33.343]], "species": ["Sc", "Sc", "Ni", "Ni", "Ni", "Sc", "Ga", "Ga", "Ga", "Ga", "Ga", "Ga", "Sc", "Sc", "Sc", "Ni", "Ni", "N", "N", "N", "B", "N", "N", "B", "N", "B", "B", "B", "B", "N", "N", "N", "B", "N", "B", "N", "B", "B", "B", "B", "N", "N", "N", "N", "B", "B", "N", "B", "N", "N", "B", "B", "B", "N", "B", "B", "N", "N", "B", "N", "B", "N", "B", "N", "B", "B", "N", "N", "B", "N", "B", "N", "N", "N", "B", "B", "B", "N", "N", "N", "N", "N", "N", "B", "B", "B", "B", "B", "B", "N", "N", "N", "N", "N", "N", "B", "B", "B", "B", "B", "B", "N", "N", "N", "N", "N", "N", "B", "B", "B", "B", "B", "B", "N", "N", "N", "N", "N", "N", "B", "B", "B", "B", "B", "B", "N", "N", "N", "N", "N", "N", "B", "B", "B", "B", "B", "B", "N", "N", "N", "N", "N", "N", "B", "B", "B", "B", "B", "B", "B", "B", "B", "N", "B", "N", "N", "N", "B", "B", "N", "N", "N", "B", "B", "B", "B", "N", "B", "N", "N", "N", "N", "B", "B", "B", "B", "B", "N", "B", "N", "N", "N", "B", "N", "N", "Ni", "Ni", "Sc", "Sc", "Sc", "Ga", "Ga", "Ga", "Ga", "Ga", "Ga", "Ni", "Ni", "Sc", "Ni", "Sc", "Sc", "Ga", "Ga", "Ga", "Ga", "Ga", "Ga", "Sc", "Sc", "Sc", "Ni", "Ni", "Ni", "Ga", "Ga", "Ga", "Ga", "Ga", "Ga"], "cartesian_positions_angstrom": [[4.933, 9.911, -14.736], [1.506, 6.261, -14.737], [2.258, 0.108, -14.686], [3.938, 7.35, -14.674], [0.494, 3.697, -14.664], [3.18, 2.696, -14.678], [4.145, 5.252, -13.428], [0.805, 1.61, -13.39], [2.53, 8.905, -13.377], [3.608, 0.589, -12.669], [0.123, 7.867, -12.658], [1.782, 4.251, -12.606], [2.7, 6.754, -11.592], [4.537, 3.213, -11.503], [1.215, 10.459, -11.449], [2.155, 2.053, -11.431], [0.142, 5.751, -11.34], [2.528, 9.793, -9.62], [0.025, 9.817, -9.592], [2.566, 2.65, -9.557], [1.273, 1.856, -9.557], [5.077, 2.63, -9.531], [2.576, 6.303, -9.528], [3.876, 5.515, -9.505], [0.017, 6.311, -9.495], [1.274, 5.544, -9.47], [3.81, 1.912, -9.361], [3.833, 9.164, -9.364], [1.28, 9.114, -9.294], [1.274, 4.485, -8.352], [1.272, 0.85, -8.342], [3.832, 4.488, -8.336], [2.546, 3.627, -8.331], [3.82, 0.825, -8.342], [5.103, 3.601, -8.302], [3.829, 8.11, -8.305], [0.005, -0.02, -8.281], [2.536, -0.022, -8.287], [0.0, 7.229, -8.28], [2.563, 7.198, -8.266], [1.279, 8.084, -8.269], [2.552, 2.694, -7.046], [-0.006, 2.69, -7.03], [-0.003, 6.305, -7.021], [3.831, 5.406, -7.009], [1.274, 1.8, -7.017], [2.551, 6.298, -7.011], [1.273, 5.4, -7.013], [2.546, 9.928, -7.017], [5.106, 9.925, -7.01], [3.826, 1.802, -6.994], [3.826, 9.035, -6.976], [1.277, 9.03, -6.963], [1.281, 4.496, -5.764], [2.56, 3.6, -5.743], [5.112, 3.598, -5.737], [3.835, 4.504, -5.752], [3.827, 0.896, -5.749], [0.006, 7.21, -5.728], [1.277, 0.901, -5.751], [2.555, 7.208, -5.725], [3.834, 8.114, -5.744], [2.55, -0.0, -5.728], [1.28, 8.12, -5.736], [0.001, 0.003, -5.728], [1.277, 5.41, -4.466], [2.561, 2.711, -4.472], [5.109, 2.713, -4.467], [1.28, 1.812, -4.454], [5.114, 9.943, -4.469], [3.831, 5.417, -4.453], [2.552, 6.32, -4.468], [2.558, 9.942, -4.47], [-0.001, 6.32, -4.47], [3.837, 1.806, -4.453], [3.835, 9.035, -4.453], [1.283, 9.036, -4.448], [3.832, 4.517, -3.194], [3.832, 8.13, -3.194], [3.832, 0.903, -3.194], [1.278, 4.517, -3.194], [1.278, 8.13, -3.194], [1.278, 0.903, -3.194], [0.0, 7.227, -3.194], [0.0, 0.0, -3.194], [0.0, 3.613, -3.194], [2.555, 7.227, -3.194], [2.555, 0.0, -3.194], [2.555, 3.613, -3.194], [0.0, 6.323, -1.916], [0.0, 9.936, -1.916], [0.0, 2.71, -1.916], [2.555, 6.323, -1.916], [2.555, 9.936, -1.916], [2.555, 2.71, -1.916], [1.278, 9.033, -1.916], [1.278, 1.807, -1.916], [1.278, 5.42, -1.916], [3.832, 9.033, -1.916], [3.832, 1.807, -1.916], [3.832, 5.42, -1.916], [1.278, 8.13, -0.639], [1.278, 0.903, -0.639], [1.278, 4.517, -0.639], [3.832, 8.13, -0.639], [3.832, 0.903, -0.639], [3.832, 4.517, -0.639], [2.555, 0.0, -0.639], [2.555, 3.613, -0.639], [2.555, 7.227, -0.639], [5.11, 0.0, -0.639], [5.11, 3.613, -0.639], [5.11, 7.227, -0.639], [2.555, 9.936, 0.639], [2.555, 2.71, 0.639], [2.555, 6.323, 0.639], [0.0, 9.936, 0.639], [0.0, 2.71, 0.639], [0.0, 6.323, 0.639], [3.832, 1.807, 0.639], [3.832, 5.42, 0.639], [3.832, 9.033, 0.639], [1.278, 1.807, 0.639], [1.278, 5.42, 0.639], [1.278, 9.033, 0.639], [3.832, 0.903, 1.916], [3.832, 4.517, 1.916], [3.832, 8.13, 1.916], [1.278, 0.903, 1.916], [1.278, 4.517, 1.916], [1.278, 8.13, 1.916], [0.0, 3.613, 1.916], [0.0, 7.227, 1.916], [0.0, 0.0, 1.916], [2.555, 3.613, 1.916], [2.555, 7.227, 1.916], [2.555, 0.0, 1.916], [0.0, 2.71, 3.194], [0.0, 6.323, 3.194], [0.0, 9.936, 3.194], [2.555, 2.71, 3.194], [2.555, 6.323, 3.194], [2.555, 9.936, 3.194], [1.278, 5.42, 3.194], [1.278, 9.033, 3.194], [1.278, 1.807, 3.194], [3.832, 5.42, 3.194], [3.832, 9.033, 3.194], [3.832, 1.807, 3.194], [0.005, 7.223, 4.418], [2.559, 7.229, 4.43], [2.555, 0.005, 4.437], [1.277, 4.506, 4.461], [-0.004, 3.606, 4.457], [3.826, 4.509, 4.466], [1.277, 8.127, 4.47], [3.837, 8.127, 4.466], [5.111, -0.007, 4.461], [2.552, 3.605, 4.454], [3.835, 0.897, 4.472], [1.277, 0.896, 4.486], [0.008, 6.279, 5.728], [1.291, 5.392, 5.721], [3.839, 5.42, 5.733], [1.263, 9.018, 5.74], [3.839, 9.016, 5.74], [2.558, 6.306, 5.763], [3.826, 1.799, 5.749], [2.555, 2.691, 5.785], [5.106, 9.888, 5.798], [2.548, 9.864, 5.789], [5.111, 2.682, 5.796], [1.274, 1.819, 5.781], [-0.0, 7.31, 6.755], [2.523, 0.11, 6.81], [2.554, 7.362, 6.823], [0.001, 3.738, 6.924], [3.858, 4.509, 6.948], [2.602, 3.72, 6.959], [3.784, 0.834, 6.98], [1.297, 4.503, 6.984], [1.282, 0.847, 7.008], [5.092, 0.059, 7.016], [3.854, 8.016, 7.05], [1.248, 7.992, 7.072], [3.977, 3.945, 8.793], [0.868, 0.256, 8.886], [5.038, 8.666, 8.912], [3.259, 1.42, 8.958], [1.424, 4.959, 9.045], [0.504, 2.453, 10.062], [3.948, 6.067, 10.109], [2.327, 9.631, 10.12], [1.251, 7.108, 10.835], [4.63, 10.658, 10.85], [2.865, 3.459, 10.885], [4.326, 1.906, 12.12], [2.664, 5.557, 12.135], [1.903, 0.901, 12.129], [0.981, 9.157, 12.142], [0.229, 4.469, 12.184], [3.654, 8.119, 12.188], [2.897, 3.462, 13.448], [4.618, 10.685, 13.449], [1.204, 7.074, 13.435], [0.557, 2.443, 14.097], [2.279, 9.699, 14.106], [3.985, 6.073, 14.108], [3.247, 1.422, 15.398], [4.961, 8.643, 15.402], [1.551, 5.033, 15.396], [4.246, 4.001, 15.396], [0.839, 0.388, 15.411], [2.548, 7.617, 15.394], [0.569, 2.461, 16.689], [2.26, 9.67, 16.7], [3.979, 6.083, 16.695], [2.905, 3.461, 17.365], [4.595, 10.689, 17.354], [1.212, 7.071, 17.356]]}, "structure_relaxed_in_r2scan": {"lattice_angstrom": [[5.11, 0.0, 0.0], [0.0, 10.84, 0.0], [0.397, -5.421, 33.35]], "species": ["Sc", "Sc", "Ni", "Ni", "Ni", "Sc", "Ga", "Ga", "Ga", "Ga", "Ga", "Ga", "Sc", "Sc", "Sc", "Ni", "Ni", "N", "N", "N", "B", "N", "N", "B", "N", "B", "B", "B", "B", "N", "N", "N", "B", "N", "B", "N", "B", "B", "B", "B", "N", "N", "N", "N", "B", "B", "N", "B", "N", "N", "B", "B", "B", "N", "B", "B", "N", "N", "B", "N", "B", "N", "B", "N", "B", "B", "N", "N", "B", "N", "B", "N", "N", "N", "B", "B", "B", "N", "N", "N", "N", "N", "N", "B", "B", "B", "B", "B", "B", "N", "N", "N", "N", "N", "N", "B", "B", "B", "B", "B", "B", "N", "N", "N", "N", "N", "N", "B", "B", "B", "B", "B", "B", "N", "N", "N", "N", "N", "N", "B", "B", "B", "B", "B", "B", "N", "N", "N", "N", "N", "N", "B", "B", "B", "B", "B", "B", "N", "N", "N", "N", "N", "N", "B", "B", "B", "B", "B", "B", "B", "B", "B", "N", "B", "N", "N", "N", "B", "B", "N", "N", "N", "B", "B", "B", "B", "N", "B", "N", "N", "N", "N", "B", "B", "B", "B", "B", "N", "B", "N", "N", "N", "B", "N", "N", "Ni", "Ni", "Sc", "Sc", "Sc", "Ga", "Ga", "Ga", "Ga", "Ga", "Ga", "Ni", "Ni", "Sc", "Ni", "Sc", "Sc", "Ga", "Ga", "Ga", "Ga", "Ga", "Ga", "Sc", "Sc", "Sc", "Ni", "Ni", "Ni", "Ga", "Ga", "Ga", "Ga", "Ga", "Ga"], "cartesian_positions_angstrom": [[4.995, 9.964, -14.759], [1.556, 6.304, -14.73], [2.304, 0.14, -14.698], [3.981, 7.385, -14.693], [0.534, 3.73, -14.679], [3.232, 2.738, -14.702], [4.201, 5.283, -13.448], [0.853, 1.649, -13.412], [2.616, 8.943, -13.355], [3.631, 0.647, -12.717], [0.113, 7.88, -12.662], [1.844, 4.229, -12.644], [2.697, 6.707, -11.601], [4.585, 3.241, -11.53], [1.18, 10.532, -11.445], [2.221, 2.048, -11.419], [0.162, 5.756, -11.331], [2.523, 9.828, -9.613], [0.02, 9.849, -9.582], [2.556, 2.693, -9.549], [1.266, 1.892, -9.599], [5.07, 2.672, -9.535], [2.59, 6.349, -9.53], [3.896, 5.54, -9.543], [0.038, 6.344, -9.485], [1.289, 5.562, -9.505], [3.791, 1.926, -9.423], [3.826, 9.185, -9.374], [1.28, 9.143, -9.281], [1.284, 4.511, -8.351], [1.264, 0.878, -8.344], [3.838, 4.519, -8.342], [2.556, 3.646, -8.368], [3.817, 0.848, -8.344], [5.101, 3.626, -8.338], [3.834, 8.137, -8.302], [0.005, 0.007, -8.315], [2.527, 0.003, -8.321], [0.009, 7.251, -8.305], [2.572, 7.219, -8.297], [1.288, 8.111, -8.259], [2.552, 2.704, -7.041], [-0.01, 2.705, -7.024], [0.0, 6.324, -7.024], [3.839, 5.415, -7.043], [1.269, 1.812, -7.044], [2.562, 6.317, -7.019], [1.277, 5.417, -7.043], [2.552, 9.945, -7.008], [5.102, 9.94, -7.005], [3.823, 1.811, -7.025], [3.826, 9.043, -6.996], [1.279, 9.04, -6.973], [1.277, 4.513, -5.76], [2.558, 3.612, -5.764], [5.108, 3.611, -5.751], [3.835, 4.517, -5.755], [3.83, 0.908, -5.748], [-0.005, 7.214, -5.747], [1.274, 0.902, -5.754], [2.557, 7.212, -5.745], [3.829, 8.127, -5.748], [2.552, 0.009, -5.737], [1.276, 8.122, -5.734], [-0.004, 0.009, -5.739], [1.276, 5.415, -4.473], [2.558, 2.712, -4.477], [5.113, 2.711, -4.471], [1.279, 1.811, -4.473], [5.113, 9.94, -4.469], [3.829, 5.417, -4.471], [2.551, 6.32, -4.468], [2.555, 9.934, -4.468], [-0.002, 6.32, -4.47], [3.836, 1.815, -4.463], [3.837, 9.032, -4.469], [1.276, 9.031, -4.462], [3.832, 4.517, -3.194], [3.832, 8.13, -3.194], [3.832, 0.903, -3.194], [1.278, 4.517, -3.194], [1.278, 8.13, -3.194], [1.278, 0.903, -3.194], [0.0, 7.227, -3.194], [0.0, 0.0, -3.194], [0.0, 3.613, -3.194], [2.555, 7.227, -3.194], [2.555, 0.0, -3.194], [2.555, 3.613, -3.194], [0.0, 6.323, -1.916], [0.0, 9.936, -1.916], [0.0, 2.71, -1.916], [2.555, 6.323, -1.916], [2.555, 9.936, -1.916], [2.555, 2.71, -1.916], [1.278, 9.033, -1.916], [1.278, 1.807, -1.916], [1.278, 5.42, -1.916], [3.832, 9.033, -1.916], [3.832, 1.807, -1.916], [3.832, 5.42, -1.916], [1.278, 8.13, -0.639], [1.278, 0.903, -0.639], [1.278, 4.517, -0.639], [3.832, 8.13, -0.639], [3.832, 0.903, -0.639], [3.832, 4.517, -0.639], [2.555, 0.0, -0.639], [2.555, 3.613, -0.639], [2.555, 7.227, -0.639], [5.11, 0.0, -0.639], [5.11, 3.613, -0.639], [5.11, 7.227, -0.639], [2.555, 9.936, 0.639], [2.555, 2.71, 0.639], [2.555, 6.323, 0.639], [0.0, 9.936, 0.639], [0.0, 2.71, 0.639], [0.0, 6.323, 0.639], [3.832, 1.807, 0.639], [3.832, 5.42, 0.639], [3.832, 9.033, 0.639], [1.278, 1.807, 0.639], [1.278, 5.42, 0.639], [1.278, 9.033, 0.639], [3.832, 0.903, 1.916], [3.832, 4.517, 1.916], [3.832, 8.13, 1.916], [1.278, 0.903, 1.916], [1.278, 4.517, 1.916], [1.278, 8.13, 1.916], [0.0, 3.613, 1.916], [0.0, 7.227, 1.916], [0.0, 0.0, 1.916], [2.555, 3.613, 1.916], [2.555, 7.227, 1.916], [2.555, 0.0, 1.916], [0.0, 2.71, 3.194], [0.0, 6.323, 3.194], [0.0, 9.936, 3.194], [2.555, 2.71, 3.194], [2.555, 6.323, 3.194], [2.555, 9.936, 3.194], [1.278, 5.42, 3.194], [1.278, 9.033, 3.194], [1.278, 1.807, 3.194], [3.832, 5.42, 3.194], [3.832, 9.033, 3.194], [3.832, 1.807, 3.194], [0.009, 7.235, 4.432], [2.558, 7.235, 4.446], [2.554, 0.017, 4.462], [1.283, 4.517, 4.462], [-0.001, 3.611, 4.48], [3.828, 4.517, 4.464], [1.281, 8.135, 4.466], [3.837, 8.13, 4.461], [5.108, 0.012, 4.482], [2.555, 3.608, 4.48], [3.831, 0.908, 4.472], [1.279, 0.903, 4.472], [0.003, 6.305, 5.712], [1.287, 5.412, 5.749], [3.832, 5.443, 5.751], [1.259, 9.044, 5.774], [3.84, 9.049, 5.761], [2.548, 6.332, 5.75], [3.816, 1.824, 5.783], [2.549, 2.711, 5.773], [5.105, 9.914, 5.784], [2.544, 9.891, 5.782], [5.108, 2.703, 5.782], [1.268, 1.838, 5.804], [-0.002, 7.331, 6.737], [2.508, 0.124, 6.857], [2.541, 7.381, 6.819], [0.002, 3.739, 6.946], [3.861, 4.523, 6.923], [2.607, 3.718, 6.983], [3.788, 0.862, 6.978], [1.301, 4.529, 6.973], [1.27, 0.879, 6.988], [5.089, 0.082, 7.04], [3.847, 8.043, 7.022], [1.237, 8.024, 7.059], [3.978, 3.943, 8.771], [0.919, 0.243, 8.865], [4.989, 8.726, 8.888], [3.283, 1.438, 8.966], [1.4, 4.896, 9.044], [0.544, 2.422, 10.087], [3.925, 6.074, 10.095], [2.327, 9.681, 10.165], [1.307, 7.135, 10.801], [4.663, 10.686, 10.851], [2.901, 3.476, 10.888], [4.342, 1.925, 12.12], [2.682, 5.579, 12.13], [1.927, 0.936, 12.147], [0.998, 9.172, 12.141], [0.257, 4.497, 12.166], [3.689, 8.153, 12.201], [2.926, 3.478, 13.451], [4.636, 10.713, 13.448], [1.22, 7.087, 13.426], [0.569, 2.464, 14.102], [2.3, 9.714, 14.112], [4.009, 6.079, 14.11], [3.256, 1.432, 15.406], [4.97, 8.657, 15.38], [1.562, 5.046, 15.395], [4.259, 4.004, 15.399], [0.855, 0.395, 15.403], [2.566, 7.622, 15.382], [0.593, 2.472, 16.68], [2.276, 9.687, 16.689], [4.001, 6.097, 16.68], [2.92, 3.48, 17.364], [4.624, 10.702, 17.34], [1.234, 7.098, 17.338]]}}, {"contact_face": "(001)", "contact_strains_percent": [2.1, -5.2], "area_angstrom2": 36.9, "formula": "B56Ga16N56Ni8Sc10", "electron_barrier_eV": 1.94, "hole_barrier_eV": 3.84, "interface_energy_J_per_m2": 3.09, "k_mesh": [6, 4, 1], "largest_force_eV_per_angstrom": 0.313, "relaxation_settled": true, "thickest_mixed_layer_angstrom": 0.0, "contact_atoms": 34, "contact_atoms_over_3.6_angstrom_from_the_semiconductors": 24, "structure_from_the_learned_potential": {"lattice_angstrom": [[-5.11, 0.0, 0.0], [-2.555, -7.227, 0.0], [1.284, 1.816, 33.522]], "species": ["Sc", "Sc", "Ni", "Ni", "Ga", "Ga", "Ga", "Ga", "Sc", "Sc", "Ni", "N", "N", "B", "N", "N", "B", "B", "B", "N", "N", "N", "B", "B", "B", "B", "N", "N", "B", "N", "N", "N", "B", "B", "B", "N", "N", "N", "B", "B", "B", "N", "B", "N", "N", "N", "N", "B", "B", "B", "B", "N", "N", "N", "N", "B", "B", "B", "B", "N", "N", "N", "N", "B", "B", "B", "B", "N", "N", "N", "N", "B", "B", "B", "B", "N", "N", "N", "N", "B", "B", "B", "B", "N", "N", "N", "N", "B", "B", "B", "B", "B", "B", "N", "B", "B", "N", "N", "N", "B", "B", "N", "N", "B", "N", "N", "B", "N", "B", "B", "B", "B", "N", "N", "N", "B", "B", "B", "N", "N", "B", "N", "N", "Ni", "Sc", "Sc", "Ga", "Ga", "Ga", "Ga", "Sc", "Ni", "Ni", "Sc", "Ga", "Ga", "Ga", "Ga", "Sc", "Sc", "Ni", "Ni", "Ga", "Ga", "Ga", "Ga"], "cartesian_positions_angstrom": [[-2.514, -6.382, -13.544], [-3.769, -2.767, -13.468], [-5.084, -5.349, -13.452], [-1.229, -1.752, -13.451], [-2.516, -0.193, -12.187], [-6.286, -3.747, -12.067], [-5.067, -1.219, -11.418], [-3.844, -4.831, -11.399], [-6.474, -5.981, -10.338], [-2.495, -2.147, -10.166], [-3.892, -6.964, -10.078], [-3.812, -2.812, -8.343], [-1.31, -2.842, -8.345], [-5.098, -7.135, -8.28], [-6.401, -6.337, -8.261], [-3.832, -6.344, -8.236], [-2.58, -7.1, -8.18], [-5.11, -3.46, -8.084], [-2.567, -3.52, -8.028], [-5.114, -0.957, -7.084], [-2.563, -0.941, -7.08], [-5.113, -4.528, -7.043], [-3.831, -1.807, -7.029], [-3.844, -5.417, -7.025], [-1.29, -1.813, -7.019], [-6.386, -5.435, -7.009], [-2.562, -4.553, -6.999], [-3.844, -6.341, -5.758], [-5.113, -7.243, -5.738], [-6.388, -6.344, -5.751], [-3.838, -2.708, -5.753], [-1.28, -2.716, -5.744], [-2.563, -7.235, -5.737], [-5.113, -3.605, -5.711], [-2.56, -3.604, -5.693], [-2.556, -0.908, -4.478], [-5.121, -0.902, -4.481], [-5.112, -4.524, -4.478], [-3.838, -1.799, -4.453], [-3.834, -5.43, -4.461], [-6.393, -5.427, -4.458], [-2.562, -4.519, -4.471], [-1.282, -1.805, -4.454], [-6.387, -6.323, -3.194], [-3.832, -6.323, -3.194], [-3.832, -2.71, -3.194], [-1.278, -2.71, -3.194], [-5.11, -3.613, -3.194], [-2.555, -3.613, -3.194], [-2.555, 0.0, -3.194], [0.0, 0.0, -3.194], [-5.11, -4.517, -1.916], [-2.555, -4.517, -1.916], [-2.555, -0.903, -1.916], [-5.11, -0.903, -1.916], [-3.832, -1.807, -1.916], [-1.278, -1.807, -1.916], [-3.832, -5.42, -1.916], [-6.387, -5.42, -1.916], [-3.832, -2.71, -0.639], [-1.278, -2.71, -0.639], [-3.832, -6.323, -0.639], [-6.387, -6.323, -0.639], [-2.555, 0.0, -0.639], [0.0, 0.0, -0.639], [-2.555, -3.613, -0.639], [-5.11, -3.613, -0.639], [-2.555, -0.903, 0.639], [-5.11, -0.903, 0.639], [-2.555, -4.517, 0.639], [-5.11, -4.517, 0.639], [-3.832, -5.42, 0.639], [-6.387, -5.42, 0.639], [-1.278, -1.807, 0.639], [-3.832, -1.807, 0.639], [-3.832, -6.323, 1.916], [-6.387, -6.323, 1.916], [-1.278, -2.71, 1.916], [-3.832, -2.71, 1.916], [-2.555, -3.613, 1.916], [-5.11, -3.613, 1.916], [0.0, 0.0, 1.916], [-2.555, 0.0, 1.916], [-2.555, -4.517, 3.194], [-5.11, -4.517, 3.194], [-5.11, -0.903, 3.194], [-2.555, -0.903, 3.194], [-1.278, -1.807, 3.194], [-3.832, -1.807, 3.194], [-6.387, -5.42, 3.194], [-3.832, -5.42, 3.194], [-2.551, -3.625, 4.463], [-2.564, -7.224, 4.454], [-1.277, -2.714, 4.469], [-5.113, -7.224, 4.454], [-5.11, -3.624, 4.46], [-3.839, -6.325, 4.478], [-3.83, -2.718, 4.478], [-6.395, -6.327, 4.481], [-1.281, -1.803, 5.695], [-3.835, -1.799, 5.714], [-5.114, -0.907, 5.749], [-2.56, -4.536, 5.76], [-6.39, -5.432, 5.739], [-2.557, -0.905, 5.75], [-5.108, -4.54, 5.749], [-3.833, -5.438, 5.742], [-1.278, -2.75, 7.006], [-5.107, -3.639, 7.012], [-2.564, -3.612, 7.029], [-2.562, -7.23, 7.027], [-5.108, -7.228, 7.034], [-3.838, -2.726, 7.047], [-3.835, -6.361, 7.082], [-6.392, -6.37, 7.09], [-1.282, -1.719, 8.035], [-3.829, -1.66, 8.093], [-6.416, -5.292, 8.19], [-2.554, -4.53, 8.245], [-5.124, -4.533, 8.269], [-3.816, -5.331, 8.29], [-2.527, -1.015, 8.346], [-5.138, -1.037, 8.349], [-2.617, -5.157, 10.087], [-1.218, -0.334, 10.176], [-5.195, -4.168, 10.343], [-2.573, -3.022, 11.407], [-6.342, -6.638, 11.423], [-5.003, -1.935, 12.077], [-3.796, -5.604, 12.198], [-2.486, -0.954, 13.475], [-7.612, -7.163, 13.461], [-3.802, -3.535, 13.468], [-6.344, -4.568, 13.546], [-3.796, -5.592, 14.802], [-5.09, -1.977, 14.764], [-6.306, -6.614, 15.453], [-2.487, -2.974, 15.455], [-1.218, -0.406, 16.766], [-5.053, -4.001, 16.765], [-2.464, -5.024, 16.766], [-3.771, -1.42, 16.765], [-6.309, -6.616, 18.077], [-2.491, -2.975, 18.076], [-3.796, -5.59, 18.733], [-5.09, -1.977, 18.77]]}, "structure_relaxed_in_r2scan": {"lattice_angstrom": [[-5.11, 0.0, 0.0], [-2.555, -7.227, 0.0], [1.28, 1.807, 33.494]], "species": ["Sc", "Sc", "Ni", "Ni", "Ga", "Ga", "Ga", "Ga", "Sc", "Sc", "Ni", "N", "N", "B", "N", "N", "B", "B", "B", "N", "N", "N", "B", "B", "B", "B", "N", "N", "B", "N", "N", "N", "B", "B", "B", "N", "N", "N", "B", "B", "B", "N", "B", "N", "N", "N", "N", "B", "B", "B", "B", "N", "N", "N", "N", "B", "B", "B", "B", "N", "N", "N", "N", "B", "B", "B", "B", "N", "N", "N", "N", "B", "B", "B", "B", "N", "N", "N", "N", "B", "B", "B", "B", "N", "N", "N", "N", "B", "B", "B", "B", "B", "B", "N", "B", "B", "N", "N", "N", "B", "B", "N", "N", "B", "N", "N", "B", "N", "B", "B", "B", "B", "N", "N", "N", "B", "B", "B", "N", "N", "B", "N", "N", "Ni", "Sc", "Sc", "Ga", "Ga", "Ga", "Ga", "Sc", "Ni", "Ni", "Sc", "Ga", "Ga", "Ga", "Ga", "Sc", "Sc", "Ni", "Ni", "Ga", "Ga", "Ga", "Ga"], "cartesian_positions_angstrom": [[-2.485, -6.333, -13.519], [-3.714, -2.75, -13.461], [-5.059, -5.32, -13.442], [-1.178, -1.735, -13.454], [-2.486, -0.184, -12.209], [-6.252, -3.725, -12.026], [-5.03, -1.203, -11.458], [-3.847, -4.834, -11.387], [-6.448, -5.998, -10.358], [-2.504, -2.1, -10.166], [-3.855, -6.987, -10.048], [-3.804, -2.795, -8.322], [-1.3, -2.801, -8.313], [-5.092, -7.123, -8.308], [-6.389, -6.3, -8.255], [-3.829, -6.318, -8.216], [-2.575, -7.095, -8.242], [-5.106, -3.462, -8.111], [-2.554, -3.503, -8.016], [-5.108, -0.929, -7.083], [-2.556, -0.921, -7.07], [-5.11, -4.508, -7.034], [-3.824, -1.785, -7.056], [-3.838, -5.402, -7.038], [-1.285, -1.786, -7.053], [-6.382, -5.424, -7.031], [-2.554, -4.537, -6.989], [-3.836, -6.336, -5.753], [-5.109, -7.236, -5.759], [-6.385, -6.338, -5.746], [-3.831, -2.705, -5.745], [-1.279, -2.707, -5.745], [-2.556, -7.234, -5.754], [-5.11, -3.599, -5.725], [-2.556, -3.606, -5.704], [-2.555, -0.906, -4.471], [-5.11, -0.908, -4.471], [-5.11, -4.518, -4.472], [-3.832, -1.802, -4.471], [-3.837, -5.432, -4.476], [-6.385, -5.43, -4.474], [-2.557, -4.524, -4.46], [-1.278, -1.803, -4.472], [-6.387, -6.323, -3.194], [-3.832, -6.323, -3.194], [-3.832, -2.71, -3.194], [-1.278, -2.71, -3.194], [-5.11, -3.613, -3.194], [-2.555, -3.613, -3.194], [-2.555, 0.0, -3.194], [0.0, 0.0, -3.194], [-5.11, -4.517, -1.916], [-2.555, -4.517, -1.916], [-2.555, -0.903, -1.916], [-5.11, -0.903, -1.916], [-3.832, -1.807, -1.916], [-1.278, -1.807, -1.916], [-3.832, -5.42, -1.916], [-6.387, -5.42, -1.916], [-3.832, -2.71, -0.639], [-1.278, -2.71, -0.639], [-3.832, -6.323, -0.639], [-6.387, -6.323, -0.639], [-2.555, 0.0, -0.639], [0.0, 0.0, -0.639], [-2.555, -3.613, -0.639], [-5.11, -3.613, -0.639], [-2.555, -0.903, 0.639], [-5.11, -0.903, 0.639], [-2.555, -4.517, 0.639], [-5.11, -4.517, 0.639], [-3.832, -5.42, 0.639], [-6.387, -5.42, 0.639], [-1.278, -1.807, 0.639], [-3.832, -1.807, 0.639], [-3.832, -6.323, 1.916], [-6.387, -6.323, 1.916], [-1.278, -2.71, 1.916], [-3.832, -2.71, 1.916], [-2.555, -3.613, 1.916], [-5.11, -3.613, 1.916], [0.0, 0.0, 1.916], [-2.555, 0.0, 1.916], [-2.555, -4.517, 3.194], [-5.11, -4.517, 3.194], [-5.11, -0.903, 3.194], [-2.555, -0.903, 3.194], [-1.278, -1.807, 3.194], [-3.832, -1.807, 3.194], [-6.387, -5.42, 3.194], [-3.832, -5.42, 3.194], [-2.556, -3.623, 4.474], [-2.556, -7.222, 4.472], [-1.278, -2.716, 4.462], [-5.107, -7.22, 4.471], [-5.107, -3.62, 4.472], [-3.831, -6.322, 4.473], [-3.83, -2.713, 4.472], [-6.387, -6.325, 4.475], [-1.28, -1.797, 5.704], [-3.832, -1.792, 5.723], [-5.111, -0.9, 5.745], [-2.559, -4.52, 5.752], [-6.389, -5.419, 5.755], [-2.556, -0.896, 5.745], [-5.106, -4.525, 5.745], [-3.831, -5.424, 5.76], [-1.278, -2.729, 6.988], [-5.106, -3.616, 7.032], [-2.56, -3.593, 7.041], [-2.563, -7.205, 7.053], [-5.1, -7.204, 7.057], [-3.833, -2.701, 7.032], [-3.832, -6.337, 7.068], [-6.385, -6.35, 7.078], [-1.274, -1.697, 8.015], [-3.829, -1.654, 8.108], [-6.406, -5.29, 8.24], [-2.549, -4.51, 8.217], [-5.113, -4.492, 8.255], [-3.814, -5.314, 8.308], [-2.525, -0.99, 8.321], [-5.132, -0.993, 8.314], [-2.577, -5.181, 10.048], [-1.225, -0.294, 10.166], [-5.17, -4.192, 10.359], [-2.567, -3.027, 11.387], [-6.305, -6.622, 11.459], [-4.97, -1.917, 12.026], [-3.76, -5.603, 12.21], [-2.433, -0.942, 13.462], [-7.562, -7.154, 13.456], [-3.778, -3.513, 13.443], [-6.314, -4.525, 13.521], [-3.773, -5.588, 14.79], [-5.075, -1.976, 14.754], [-6.261, -6.598, 15.433], [-2.475, -2.969, 15.444], [-1.205, -0.409, 16.748], [-5.046, -4.004, 16.748], [-2.455, -5.037, 16.748], [-3.768, -1.414, 16.748], [-6.261, -6.598, 18.063], [-2.476, -2.969, 18.052], [-3.773, -5.588, 18.705], [-5.075, -1.976, 18.741]]}}], "notes_on_the_results": {"notes": ["the search could add or remove atoms at the chemical potentials given, as if from a reservoir, and the interface energy includes what that gained; had the two crystals been their only source, with pure elements left over, the same cells would give 3.84 J/m², or less if those elements reacted in turn"]}, "run_times": ["structure search with the learned potential PET-MAD, 2 runs (146 to 220 atoms): 719 to 966 s each on 16 vCPUs (Intel Xeon).", "r²SCAN relaxation in our DFT code, 2 runs (146 to 220 atoms): 254 to 876 s each on 16 vCPUs (Intel Xeon).", "r²SCAN single point in our DFT code (220 atoms): 1,348 s on 16 vCPUs (AMD EPYC).", "r²SCAN single point in our DFT code (146 atoms): 117 s on 16 vCPUs (Intel Xeon)."]}